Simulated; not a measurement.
{"property": "migration barrier, by several methods", "host": "SiO2", "host_structure": "α-quartz", "defect": "interstitial B", "charge": 3, "unpaired_electrons": 0, "definition": "The highest point of the lowest path that was found on which the guest can travel without end in at least one direction, counted from the defect's lowest form (a form is a relaxed local minimum), at a fixed charge and spin. As for diffusion in equilibrium, the path needn't pass through that form, though a guest that starts there has to get out of it first. The guest may take a host atom's site while that atom stays beside it (within 3.3 Å for the lowest form, unless the path has a lower one, and about 4.7 Å on the way, or 0.3 Å more in the larger cell). It leaves out the energy to form the defect, and any trapping at others. That path is r²SCAN's, for travel along [0 0 1]. A rough first look in r²SCAN tried the charges +3, +1 and −1. This one was taken as the lowest of those over part of the gap. It needn't be the stable one at a given Fermi level.", "in_every_method": "The structures are r²SCAN's, in fixed supercells on the host's r²SCAN lattice, and the other methods' values are at those. A method shares the doubts of those that it builds on. There is no zero-point, thermal or spin–orbit term, and the two functionals have no added dispersion term. The values are for supercells with no spin polarisation, and a state with opposite moments on two parts of the defect can be lower. A charged cell has a uniform background, and no correction, which would nearly cancel in a barrier.", "check_against_measurements": "The only measured barriers of interstitials in oxides were of H, Li and He in TiO₂, SnO₂ and In₂O₃. The methods agreed far better with each other than with those. The search can miss a lower form or path, which no later method would mend, and a measured barrier can include trapping or be along a harder direction.", "methods": [{"method": "r²SCAN", "program": "dft", "how": "Plane-wave PAW DFT, on the host's r²SCAN lattice, with the supercell fixed and all atoms free. Forms were relaxed from many starts and joined by climbing-image elastic bands, in r²SCAN at 420 eV, in 72 sites with one mean-value k-point. The search then went on from its low forms and hops in 243 sites with the Γ point. In all it took 209 relaxations and 196 bands in r²SCAN. r²SCAN's barrier is from single points on the deciding structures, at 520 eV with one mean-value k-point. Those runs were made earlier, and aren't among the times below.", "known_error": "It missed 5 measured barriers in oxides by 0.42 eV on average (at worst 1.16 too low).", "barrier_eV": 0.69}, {"method": "HSE06", "program": "dft", "how": "r²SCAN's value, plus the change from r²SCAN to HSE06 in self-consistent single points, in 72 sites at 520 eV with one mean-value k-point.", "known_error": "It missed 5 measured barriers in oxides by 0.44 eV on average (at worst 1.17 too low).", "barrier_eV": 0.75}, {"method": "RPA+ on r²SCAN's orbitals", "program": "dft", "how": "r²SCAN's value, plus the change from r²SCAN to exact exchange with random-phase correlation and a local short-range correction, evaluated once on r²SCAN's orbitals. That is for the whole cell of 72 sites at 500 eV, without the cores' correlation, at the one k-point (½, ½, 0).", "known_error": "It missed 5 measured barriers in oxides by 0.47 eV on average (at worst 1.16 too low). Another k-point moved its change by up to 0.24 eV in a test with a small gap, and by 0.03 or less in four others.", "barrier_eV": 0.72, "each_run_with_its_scf": ["6.6 minutes on 32 vCPUs, with 14 GiB", "7.1 minutes on 32 vCPUs, with 14 GiB"]}, {"method": "RPA+ on HSE06's orbitals", "program": "dft", "how": "HSE06's value, plus the change from HSE06 to exact exchange with random-phase correlation and a local short-range correction, evaluated once on HSE06's orbitals. That is for the whole cell of 72 sites at 500 eV, without the cores' correlation, at the one k-point (½, ½, 0).", "known_error": "It missed 5 measured barriers in oxides by 0.47 eV on average (at worst 1.16 too low). Other k-points moved its change by up to 0.05 eV in five hops in Si and Ge.", "barrier_eV": 0.73, "each_run_with_its_scf": ["8.4 minutes on 32 vCPUs, with 17 GiB", "7.9 minutes on 32 vCPUs, with 17 GiB"]}, {"method": "CCSD(T) embedded in RPA+", "program": "dft", "how": "The value in RPA+ on HSE06's orbitals, plus the change when coupled cluster with singles, doubles and perturbative triples replaces it for 56 electrons on and around 1 B, 7 O and 4 Si, in the same cell and at the same k-point. It keeps about 8 to 11 virtual natural orbitals for each occupied one, with an MP2 correction for more. The rest of the crystal stays in RPA+.", "known_error": "It missed 5 measured barriers in oxides by 0.46 eV on average (at worst 1.13 too low). A larger region or more virtual orbitals moved it by up to 0.03 eV in five simple closed-shell hops.", "barrier_eV": 0.74, "each_run_with_its_scf_and_rpa": ["21.8 minutes on 32 vCPUs, with 32 GiB", "20.6 minutes on 32 vCPUs, with 32 GiB"]}], "warnings_in_those_runs": {"correlation_precision": "With these settings, the correlated method runs partly below double precision."}, "structures": {"about": "r²SCAN's places in the smaller cell, in Å, of the atoms near the change, at the minimum and then at the saddle, where like atoms are paired by nearness. The saddle needn't lie beside the minimum, so the arrows needn't show a single hop, and an atom's periodic image may be nearer to the guest than the place that is shown. A star marks CCSD(T)'s region.", "unit_cell_ang": [[4.921, 0.0, 0.0], [-2.46, 4.262, 0.0], [0.0, 0.0, 5.416]], "supercell_ang": [[9.842, 0.0, 0.0], [-4.921, 8.523, 0.0], [0.0, 0.0, 10.833]], "atoms": ["B* 0.00 0.00 0.00 → 0.28 0.62 0.60", "O* -0.03 -1.20 -0.91 → 0.32 -1.66 -1.35", "O* 1.06 -0.58 0.90 → 1.16 -0.46 0.79", "O* -1.29 0.44 0.65 → -1.12 0.77 0.88", "O* 0.26 1.34 -0.66 → 0.42 1.62 -0.44", "Si* 1.18 -2.05 0.00 → 1.30 -2.02 -0.15", "Si* -1.35 -1.86 -1.90 → -1.17 -1.99 -1.95", "O* 1.37 1.38 2.51 → 1.23 1.36 2.26", "Si* -1.17 2.03 0.00 → -1.15 2.27 -0.05", "Si* 2.28 0.24 1.90 → 2.39 0.27 1.89", "O* -1.88 -0.51 -2.52 → -1.72 -0.59 -2.51", "O* -2.24 -2.51 -0.76 → -2.05 -2.48 -0.69", "O 2.55 -2.19 -0.72 → 2.83 -2.09 -0.54", "O -0.84 -2.95 -2.92 → -1.13 -3.14 -3.06", "O 0.63 -3.31 0.72 → 0.88 -3.15 0.86", "O 1.48 -1.18 -4.30 → 1.38 -1.21 -4.19", "Si -2.52 -0.06 1.89 → -2.46 0.11 1.93", "O -0.94 3.08 1.13 → -1.03 3.45 0.97", "Si 1.32 2.14 -1.89 → 1.47 2.22 -1.84", "O 3.30 0.69 0.76 → 3.48 0.82 0.89"]}, "run_times": ["r²SCAN single point, in the DFT code, 2 runs (73 atoms): 7 to 8 s each on 16 vCPUs (AMD EPYC).", "HSE06 single point, in the DFT code, 2 runs (73 atoms): 21 to 23 s each on 16 vCPUs (AMD EPYC).", "RPA+ single point on r²SCAN's orbitals, in the DFT code, 2 runs (73 atoms): 398 to 426 s each on 32 vCPUs (AMD EPYC).", "RPA+ single point on HSE06's orbitals, in the DFT code, 2 runs (73 atoms): 476 to 505 s each on 32 vCPUs (AMD EPYC).", "CCSD(T) within RPA+ single point on HSE06's orbitals, in the DFT code, 2 runs (73 atoms): 1,240 to 1,310 s each on 32 vCPUs (AMD EPYC)."]}